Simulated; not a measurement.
{"formula": "C10H20O7", "space_group": "P-1", "property": "spin–orbit splittings at the band edges", "method": {"name": "r²SCAN with spin–orbit coupling", "program": "dft", "known_error": "In our tests on 11 semiconductors with no atom heavier than tellurium, r²SCAN's split-off energies were typically 5% under the measured ones (in Carrier and Wei, arXiv:cond-mat/0403409), while its gaps are usually too narrow, and its spin splittings have had only one test against measurement (Sakano et al., arXiv:1205.3005)."}, "notes": ["The bands, and so the gap, were made self-consistent with spin–orbit coupling, with no atom moved.", "The crystal has an inversion, which with time reversal keeps every level twofold, so no band's spins are split.", "Coordinates of k are in the reciprocal axes of the conventional cell.", "The remaining notes are on the crystal's structure and ground state.", "In a crystal of molecules, the gap in r²SCAN+rVV10 was typically 35 to 45% narrower than by G₀W₀ in our tests."], "structure": {"cell": {"a": 6.463, "b": 8.888, "c": 10.468, "alpha": 72.44, "beta": 81.74, "gamma": 69.1}, "sites": [["C", "2i", 0.0317, 0.204, 0.0127], ["C", "2i", 0.0528, 0.0191, 0.0531], ["C", "2i", 0.1848, 0.2957, 0.4476], ["C", "2i", 0.1866, 0.1176, 0.4729], ["C", "2i", 0.2091, 0.6813, 0.0087], ["C", "2i", 0.293, 0.9051, 0.0716], ["C", "2i", 0.3181, 0.7203, 0.1096], ["C", "2i", 0.3533, 0.3058, 0.5311], ["C", "2i", 0.4163, 0.8178, 0.4839], ["C", "2i", 0.4177, 0.9963, 0.4543], ["H", "2i", 0.0193, 0.3742, 0.4743], ["H", "2i", 0.0396, 0.5909, 0.7482], ["H", "2i", 0.1007, 0.2293, 0.0906], ["H", "2i", 0.0758, 0.1157, 0.4041], ["H", "2i", 0.0874, 0.7495, 0.253], ["H", "2i", 0.1307, 0.2318, 0.9203], ["H", "2i", 0.1226, 0.076, 0.5749], ["H", "2i", 0.1928, 0.9228, 0.8162], ["H", "2i", 0.217, 0.5501, 0.0454], ["H", "2i", 0.2385, 0.4707, 0.2866], ["H", "2i", 0.2513, 0.4446, 0.7326], ["H", "2i", 0.3049, 0.6434, 0.8322], ["H", "2i", 0.3208, 0.1599, 0.7093], ["H", "2i", 0.3065, 0.8139, 0.4155], ["H", "2i", 0.3619, 0.9313, 0.1488], ["H", "2i", 0.3506, 0.7783, 0.586], ["H", "2i", 0.3886, 0.9327, 0.978], ["H", "2i", 0.3598, 0.4335, 0.4985], ["H", "2i", 0.4396, 0.1617, 0.2807], ["H", "2i", 0.4935, 0.6453, 0.1097], ["O", "2i", 0.0619, 0.0209, 0.8192], ["O", "2i", 0.2005, 0.5517, 0.755], ["O", "2i", 0.2311, 0.6661, 0.2434], ["O", "2i", 0.2336, 0.3551, 0.3071], ["O", "2i", 0.2717, 0.2803, 0.6681], ["O", "2i", 0.3416, 0.7033, 0.8866], ["O", "2i", 0.4966, 0.0403, 0.3165]], "relaxed_in": "r²SCAN+rVV10", "starting_structure": "a measured one from the Crystallography Open Database"}, "values": {"r²SCAN_gap_without_the_coupling_eV": 5.73, "r²SCAN_gap_with_the_coupling_eV": 5.73, "valence_top_at": "near k = (−0.25, 0.17, 0.17)", "conduction_bottom_at": "Γ", "valence_spin_splitting_meV": 0, "valence_spin_splitting_coefficient_α_eV_Å": 0, "conduction_spin_splitting_meV": 0, "conduction_spin_splitting_coefficient_α_eV_Å": 0}, "ground_state": {"method": "r²SCAN+rVV10", "program": "dft", "energy_above_hull_meV_per_atom": 135, "magnetic_order": "none"}, "notes_on_the_results": {"notes": ["Without the coupling, neither edge is a threefold level that lies clear of the other bands, so no split-off energy is given.", "The remaining notes are on the crystal's structure and ground state.", "Its volume ends 7% smaller than in the measured structure from which it began. The calculation leaves out thermal and zero-point expansion."]}, "run_times": {"this_property": ["r²SCAN single point, 2 runs (74 atoms): 9 s (24 k-points) and 40 s (90 k-points) on 16 vCPUs (Intel Xeon).", "r²SCAN single point with band energies, 2 runs (74 atoms, 24 k-points): 29 s (bands at 29 k-points) and 42 s (bands at 84 k-points) on 16 vCPUs (Intel Xeon).", "r²SCAN+SOC single point with band energies (74 atoms, 24 k-points, with a search for the band edges over many further k-points): 42 s on 16 vCPUs (Intel Xeon).", "Together these used 43 vCPU-minutes."]}}